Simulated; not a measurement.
{"formula": "LaAl3Ge2", "space_group": "P6_3/mmc", "property": "Bader charges", "method": {"name": "r²SCAN, with Bader's analysis of the density", "program": "our DFT code", "known_error": "In our tests on over 100 crystals, our DFT code's and VASP's mean charges of an element differed by 0.01 e in the median, and by about 0.3 e at most, in perchlorates, where our DFT code's match a calculation with all the electrons."}, "notes": ["Sites are numbered by element in the order of the structure's list, and are given only where an element's atoms differ by 0.05 e or more.", "A Bader charge is not an oxidation state: in a salt it's usually smaller, and in an alloy it also counts how the atoms share the space.", "Our own script averages the atoms' charges, and gives any maximum of the density on a bond between two like atoms of a non-metal or metalloid to those atoms.", "Electrons between the atoms, as in an electride, count as an atom's unless the density has a maximum there."], "values": {"mean_charges_e": {"La": 1.39, "Al": 0.75, "Ge": -1.81}, "charges_of_unlike_sites_e": {"Al1": 0.32, "Al2": 0.96}, "mean_basin_volumes_Å3": {"La": 23.3, "Al": 14.1, "Ge": 27.4}}, "structure": {"cell": {"a": 4.556, "c": 13.386}, "sites": [["La", "2b", 0, 0, 0.25], ["Al", "2a", 0, 0, 0], ["Al", "4f", "1/3", "2/3", 0.0879], ["Ge", "4f", "1/3", "2/3", 0.6063]], "relaxed_in": "r²SCAN", "starting_structure": "a calculated one from the Alexandria database"}, "ground_state": {"method": "r²SCAN", "program": "our DFT code", "energy_above_hull_meV_per_atom": 112, "magnetic_order": "none"}, "run_times": {"this_property": ["Our DFT code, r²SCAN single point with Bader charges (12 atoms, 484 k-points): 33 s on 4 vCPUs (AMD EPYC)."]}}